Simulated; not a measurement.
{"formula": "Si3N4", "space_group": "P6_3/m", "property": "point defect", "of": {"defect": "N on Si's site"}, "method": {"name": "r²SCAN supercell at one k-point, searched from several starting structures in PBEsol, corrected for its size, and set against HSE06's band edges, with the energies of the states that are stable or nearly so from a larger supercell of 168 atoms", "program": "VASP 6.6.1, with our DFT code for the band edges and the permittivity, and pydefect 0.10.1 for the correction", "known_error": "This sort of defect wasn't checked systematically, but donors' levels deeper than 0.1 eV were 0.4 eV from measured ones on average, and anion vacancies' 0.6 eV; formation energies were 0.5 eV off for Schottky and Frenkel pairs, nearly all in halides, and a like calculation of neutral oxygen vacancies was 0.8 eV off; those tests had no larger supercell."}, "notes": ["N₂ is taken as no richer than at 1000 K and 1 bar, and all else is at 0 K.", "The remaining notes are on the crystal's structure and ground state.", "The gap in r²SCAN is typically 20 to 30% too narrow, by our tests."], "caution": "Some of these results are doubtful; see the notes after them.", "values": {"host_band_gap_eV": 5.77, "stable_charges": null, "transition_levels": [{"charges": "+1/0", "above_valence_band_eV": 1.1, "below_conduction_band_eV": 4.67}, {"charges": "0/-1", "above_valence_band_eV": 2.51, "below_conduction_band_eV": 3.26}, {"charges": "-1/-2", "above_valence_band_eV": 2.83, "below_conduction_band_eV": 2.94}, {"charges": "-2/-3", "above_valence_band_eV": 3.93, "below_conduction_band_eV": 1.84}], "formation_energy_with_fermi_level_at_valence_band_top_eV": {"+1": 8.77, "0": 9.88, "-1": 12.38, "-2": 15.21, "-3": 19.14}, "formation_energy_with_fermi_level_in_mid_gap_eV": 9.44, "growth_for_these_energies": {"favours_the_defect": "most", "chemical_potentials_from_elements_at_0_K_eV": {"N": -1.03, "Si": -1.62}, "in_equilibrium_with": ["N₂ gas at 1000 K and 1 bar"]}, "opposite_growth": {"chemical_potentials_from_elements_at_0_K_eV": {"N": -2.25, "Si": 0.0}, "in_equilibrium_with": ["elemental Si"], "adds_to_formation_energy_eV": 2.83}, "unpaired_electrons": {"+1": 0, "0": 1, "-1": 0, "-2": 1, "-3": 0}, "capture_of_a_carrier": {"charge_before": -1, "captures": "electron", "zero_phonon_line_eV": 2.94, "relaxation_energy_eV": 2.75, "mean_phonon_energy_meV": null, "huang_rhys_factor": null, "classical_barrier_to_nonradiative_capture_eV": null, "emission_peak_if_radiative_eV": null, "emission_width_at_300_K_eV": null}}, "structure": {"cell": {"a": 7.606, "c": 2.906}, "sites": [["Si", "6h", 0.1755, 0.4061, 0.25], ["N", "2c", "1/3", "2/3", 0.25], ["N", "6h", 0.3303, 0.2991, 0.25]], "relaxed_in": "r²SCAN", "starting_structure": "a measured one from the Crystallography Open Database"}, "ground_state": {"method": "r²SCAN", "program": "our DFT code", "energy_above_hull_meV_per_atom": 0, "magnetic_order": "none"}, "notes_on_the_results": {"notes": ["Charges from +1 to −3 were calculated, in a supercell of 84 atoms whose images lie 9.6 Å apart. There, at one mean-value k-point, away from Γ, VASP relaxed 22 defect structures with PBEsol, and then, with r²SCAN, the best at each charge that the defect held. A relaxation stops, often at its first step in the second functional, once it is predicted to gain under 4 meV more in the first or 8 meV in the second, and that gain is counted. One that runs out of steps may have up to 50 meV left. The size correction (after Kumagai and Oba) uses a static permittivity of 7.7.", "Aligned by the mean electrostatic potential, HSE06's valence-band top lies 0.68 eV below r²SCAN's, and its conduction-band bottom 0.11 eV above r²SCAN's, whose gap is 4.98 eV with the supercell's settings. Unless it is said below, a deep level stays put while those edges move, so its depth changes by that edge's shift.", "With r²SCAN, VASP also relaxed the states that are stable or nearly so in a larger supercell, of 168 atoms whose images lie 13.2 Å apart, and corrected them likewise. That changed their energies by −0.02 eV at +1, −0.01 eV at 0, 0.00 eV at −1, +0.02 eV at −2 and +0.04 eV at −3. The results include those changes, while the structures, the relaxation that follows a capture and any other state's energy are the first cell's. Counting from the valence-band top, the first cell alone gave (+1/0) at 1.10 eV; (0/−1) at 2.50 eV; (−1/−2) at 2.81 eV; (−2/−3) at 3.90 eV.", "At a charge of +1, it has 4 N at 1.53 Å, where Si had 4 N at 1.73 Å. At a charge of 0, with one unpaired electron and 75% of the atoms' spin on two N, it has 3 N at 1.45 Å, where Si had 4 N at 1.73 Å, and lies 0.4 Å off the site. At a charge of −1, it has 3 N at 1.48 Å, where Si had 4 N at 1.73 Å, and lies 0.9 Å off the site. At a charge of −2, with one unpaired electron and 73% of the atoms' spin on one N, it has 2 N at 1.45 Å, where Si had 4 N at 1.73 Å, and lies 1.5 Å off the site. At a charge of −3, it has 2 N at 1.49 to 1.60 Å, where Si had 4 N at 1.73 Å, and lies 1.8 Å off the site.", "At a charge of −1 the defect can capture an electron from the conduction-band bottom, which frees 2.94 eV. The atoms then rearrange, by 6.8 amu^½ Å in mass-weighted distance, and give 2.75 eV to phonons, so the emission peaks at 0.19 eV. Of that relaxation, 0.12 eV is the correction for the cell's size, mostly for the ions' polarisation beyond it. The motion and its forces are only those within the cell. An atom moves by 1.5 Å or more, so that distance is too long if a like site lies nearer. By the forces that set off that motion, the phonons' mean energy is 52 meV, and so the Huang–Rhys factor is 53. That makes the band 0.89 eV wide at half its height in the cold, and 1.02 eV at 300 K. The two states' parabolas cross 0.00 eV up, which is the classical barrier to capture without light. Any error in HSE06's gap passes into these energies. One pair of parabolas doesn't describe so long a move, so the phonons' energy, the Huang–Rhys factor and the barrier can't be trusted. By these energies so much of what the capture frees goes to phonons that it would hardly give light, so its peak and width are only for information. The electron is taken from its band's edge, though by this method it first traps itself in this crystal, by perhaps 0.28 eV, which would lower the zero-phonon line by as much. In our tests in GaN, this method's emission peaks were 0.15 to 0.9 eV too low.", "A separate search, for the crystal's doping limits, found this defect lower in the first supercell, with a formation energy at the valence-band top of 24.66 eV at a charge of −4 and 30.04 eV at −5. So which charges are stable isn't settled, nor is any level or energy that this undercuts.", "These numbers aren't settled, and are only for information. The charges that came out stable are +1, 0, −1, −2 and −3.", "The size correction reaches 2.8 eV in the first supercell, so the energy at a charge of −3 is less sure. Only the nearest neighbours are listed, so longer bonds may be left out. HSE06 often makes so wide a gap too narrow, by a few tenths of an eV or, in the widest, by over 2 eV, so levels may lie further from one edge or both than is given, and one just inside the true gap may be missed. The edges' error also passes into the formation energies of charged states, and of those with a shallow or localised carrier."]}, "run_times": {"this_property": ["Our DFT code, r²SCAN single point (14 atoms, 72 k-points): 5 s on 4 vCPUs (AMD EPYC).", "Our DFT code, HSE06 single point with band energies (14 atoms, 63 k-points, bands at 6 k-points): 34 s on 16 vCPUs (AMD EPYC).", "Our DFT code, r²SCAN single point with band energies (14 atoms, 160 k-points, bands at 4 k-points): 6 s on 4 vCPUs (AMD EPYC).", "Our DFT code, r²SCAN DFPT Γ-point phonons, permittivity and Born charges with their ground state (14 atoms, 72 k-points, 72-point k-mesh for the density and further k-points of its own for the field's response): 18 s on 16 vCPUs (AMD EPYC).", "pydefect, finite-size charge corrections, 29 runs: 2 to 3 s each on 4 vCPUs (Intel Xeon), summing to 61 s.", "Its runs, timed or not, include those on the perfect crystal, and any on an element, but not those behind its hull of competing phases."]}}